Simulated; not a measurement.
{"formula": "La2Ni2AsP", "space_group": "P-6m2", "property": "band gap", "method": {"name": "HSE06, without phonons or spin–orbit coupling", "program": "dft", "known_error": "In our tests HSE06 closed several narrow gaps, of up to 0.3 eV, and an optical one of 0.75 eV. A zero can also be false where the real crystal has a lower symmetry."}, "values": {"band_gap_eV": 0.0}, "structure": {"cell": {"a": 4.08, "c": 8.266}, "sites": [["La", "2g", 0, 0, 0.244], ["Ni", "1c", "1/3", "2/3", 0], ["Ni", "1f", "2/3", "1/3", 0.5], ["As", "1d", "1/3", "2/3", 0.5], ["P", "1e", "2/3", "1/3", 0]], "relaxed_in": "r²SCAN", "starting_structure": "a calculated one from the Open Quantum Materials Database"}, "ground_state": {"method": "r²SCAN", "program": "dft", "energy_above_hull_meV_per_atom": 30, "band_gap_eV": 0.0, "magnetic_order": "none"}, "run_times": {"this_property": ["HSE06 single point with band energies (6 atoms, 196 k-points, bands at 3 k-points): 19 s on 16 vCPUs (AMD EPYC)."]}}